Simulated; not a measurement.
{"series": "Ions by the loss of H from GaHIₙ, in the gas", "what_changes": "the number of I ligands, n", "about": "These values are gathered from the members' own records, and the series may have further members that aren't given here. A pair of members is compared in the methods that have both. The methods disagree on it if two put it in opposite orders, each by more than any stated margin, and it's otherwise too close to tell if one is within that margin. Signs are counted likewise. A percentage is null where the mean size is within the margin. Agreement between methods doesn't show that they're right.", "quantities": [{"quantity": "the threshold at 0 K of dissociative attachment, with the electron on what is lost, in eV", "methods_and_checks": ["A threshold is the least energy that an electron has to bring for the parts at rest, with no barrier or resonance calculated, and a negative one means that the step gives out energy. Single points in PySCF, in a triple-zeta basis with diffuse functions (quadruple zeta for CCSD(T)), on ωB97X-D3(BJ) structures, with a shared spin–orbit shift and, unless the value is vertical, zero-point energy. A member may never have been made. Each ion has the lowest form that any start reached. Other isomers weren't searched for, and may lie lower. Thresholds of attachment aren't checked against measurements."], "members": [{"member": "e⁻ + GaH → Ga + H⁻", "ωB97M-V": 2.03, "PBE0-D3(BJ)": 2.1, "r²SCAN-D4": 2.06, "B2GP-PLYP-D3(BJ)": 2.21, "CCSD(T)": 2.08}, {"member": "e⁻ + GaHI → GaI + H⁻", "ωB97M-V": 0.26, "PBE0-D3(BJ)": 0.47, "r²SCAN-D4": 0.54, "B2GP-PLYP-D3(BJ)": 0.47, "CCSD(T)": 0.31}, {"member": "e⁻ + GaHI2 → GaI2 + H⁻", "ωB97M-V": 2.27, "PBE0-D3(BJ)": 2.31, "r²SCAN-D4": 2.25, "B2GP-PLYP-D3(BJ)": 2.43, "CCSD(T)": 2.36}], "agreement": {"margin": 0.05, "all methods": {"on_each_member's_sign": {"agree": 3, "disagree": 0}, "on_each_pair's_order": {"agree": 3, "disagree": 0}}, "PBE0-D3(BJ) against ωB97M-V": {"on_each_member's_sign": {"agree": 3, "disagree": 0}, "on_each_pair's_order": {"agree": 3, "disagree": 0}, "mean_difference": 0.107, "mean_absolute_difference_as_percent_of_the_mean_size": 7.0, "mean_absolute_difference_in_changes_between_members_as_percent_of_their_mean_size": 8.5}, "r²SCAN-D4 against ωB97M-V": {"on_each_member's_sign": {"agree": 3, "disagree": 0}, "on_each_pair's_order": {"agree": 3, "disagree": 0}, "mean_difference": 0.0967, "mean_absolute_difference_as_percent_of_the_mean_size": 7.2, "mean_absolute_difference_in_changes_between_members_as_percent_of_their_mean_size": 14.9}, "B2GP-PLYP-D3(BJ) against ωB97M-V": {"on_each_member's_sign": {"agree": 3, "disagree": 0}, "on_each_pair's_order": {"agree": 3, "disagree": 0}, "mean_difference": 0.183, "mean_absolute_difference_as_percent_of_the_mean_size": 12.1, "mean_absolute_difference_in_changes_between_members_as_percent_of_their_mean_size": 2.5}, "CCSD(T) against ωB97M-V": {"on_each_member's_sign": {"agree": 3, "disagree": 0}, "on_each_pair's_order": {"agree": 3, "disagree": 0}, "mean_difference": 0.0633, "mean_absolute_difference_as_percent_of_the_mean_size": 4.2, "mean_absolute_difference_in_changes_between_members_as_percent_of_their_mean_size": 2.0}}}, {"quantity": "the threshold at 0 K of dissociative ionisation, in eV", "methods_and_checks": ["A threshold is the least energy that an electron has to bring for the parts at rest, with no barrier or resonance calculated, and a negative one means that the step gives out energy. Single points in PySCF, in a triple-zeta basis with diffuse functions (quadruple zeta for CCSD(T)), on ωB97X-D3(BJ) structures, with a shared spin–orbit shift and, unless the value is vertical, zero-point energy. A member may never have been made. Each ion has the lowest form that any start reached. Other isomers weren't searched for, and may lie lower. The check that follows covers only the members that are marked as within it. On 16 measured thresholds of dissociative ionisation (of halomethanes, three hydrides and three carbonyls), ωB97M-V is off by a mean of 0.25 eV (2.1%), which passes the limit of 3% that was set beforehand, as do its trends."], "members": [{"member": "e⁻ + GaH → Ga⁺ + H + 2 e⁻", "ωB97M-V": 8.71, "PBE0-D3(BJ)": 8.72, "r²SCAN-D4": 8.9, "B2GP-PLYP-D3(BJ)": 8.66, "CCSD(T)": 8.78}, {"member": "e⁻ + GaHI → GaI⁺ + H + 2 e⁻", "ωB97M-V": 10.1, "PBE0-D3(BJ)": 10.08, "r²SCAN-D4": 10.26, "B2GP-PLYP-D3(BJ)": 10.0, "CCSD(T)": 10.13}, {"member": "e⁻ + GaHI2 → GaI2⁺ + H + 2 e⁻", "ωB97M-V": 10.45, "PBE0-D3(BJ)": 10.33, "r²SCAN-D4": 10.43, "B2GP-PLYP-D3(BJ)": 10.26, "CCSD(T)": 10.42}], "agreement": {"margin": 0.05, "all methods": {"on_each_member's_sign": {"agree": 3, "disagree": 0}, "on_each_pair's_order": {"agree": 3, "disagree": 0}}, "PBE0-D3(BJ) against ωB97M-V": {"on_each_member's_sign": {"agree": 3, "disagree": 0}, "on_each_pair's_order": {"agree": 3, "disagree": 0}, "mean_difference": -0.0433, "mean_absolute_difference_as_percent_of_the_mean_size": 0.5, "mean_absolute_difference_in_changes_between_members_as_percent_of_their_mean_size": 7.5}, "r²SCAN-D4 against ωB97M-V": {"on_each_member's_sign": {"agree": 3, "disagree": 0}, "on_each_pair's_order": {"agree": 3, "disagree": 0}, "mean_difference": 0.11, "mean_absolute_difference_as_percent_of_the_mean_size": 1.3, "mean_absolute_difference_in_changes_between_members_as_percent_of_their_mean_size": 12.1}, "B2GP-PLYP-D3(BJ) against ωB97M-V": {"on_each_member's_sign": {"agree": 3, "disagree": 0}, "on_each_pair's_order": {"agree": 3, "disagree": 0}, "mean_difference": -0.113, "mean_absolute_difference_as_percent_of_the_mean_size": 1.2, "mean_absolute_difference_in_changes_between_members_as_percent_of_their_mean_size": 8.0}, "CCSD(T) against ωB97M-V": {"on_each_member's_sign": {"agree": 3, "disagree": 0}, "on_each_pair's_order": {"agree": 3, "disagree": 0}, "mean_difference": 0.0233, "mean_absolute_difference_as_percent_of_the_mean_size": 0.4, "mean_absolute_difference_in_changes_between_members_as_percent_of_their_mean_size": 5.7}}}, {"quantity": "the threshold at 0 K of dissociative attachment, with the electron on what remains, in eV", "methods_and_checks": ["A threshold is the least energy that an electron has to bring for the parts at rest, with no barrier or resonance calculated, and a negative one means that the step gives out energy. Single points in PySCF, in a triple-zeta basis with diffuse functions (quadruple zeta for CCSD(T)), on ωB97X-D3(BJ) structures, with a shared spin–orbit shift and, unless the value is vertical, zero-point energy. A member may never have been made. Each ion has the lowest form that any start reached. Other isomers weren't searched for, and may lie lower. Thresholds of attachment aren't checked against measurements."], "members": [{"member": "e⁻ + GaH → Ga⁻ + H", "note": "One determinant may give only part of the spin–orbit lowering of the free Ga⁻, so thresholds that produce it may be too high.", "ωB97M-V": 2.62, "PBE0-D3(BJ)": 2.35, "r²SCAN-D4": 2.32, "B2GP-PLYP-D3(BJ)": 2.54, "CCSD(T)": 2.55}, {"member": "e⁻ + GaHI → GaI⁻ + H", "ωB97M-V": 0.54, "PBE0-D3(BJ)": 0.5, "r²SCAN-D4": 0.6, "B2GP-PLYP-D3(BJ)": 0.53, "CCSD(T)": 0.53}, {"member": "e⁻ + GaHI2 → GaI2⁻ + H", "ωB97M-V": -0.18, "PBE0-D3(BJ)": -0.18, "r²SCAN-D4": -0.1, "B2GP-PLYP-D3(BJ)": -0.14, "CCSD(T)": -0.11}], "agreement": {"margin": 0.05, "all methods": {"on_each_member's_sign": {"agree": 3, "disagree": 0}, "on_each_pair's_order": {"agree": 3, "disagree": 0}}, "PBE0-D3(BJ) against ωB97M-V": {"on_each_member's_sign": {"agree": 3, "disagree": 0}, "on_each_pair's_order": {"agree": 3, "disagree": 0}, "mean_difference": -0.103, "mean_absolute_difference_as_percent_of_the_mean_size": 9.3, "mean_absolute_difference_in_changes_between_members_as_percent_of_their_mean_size": 9.6}, "r²SCAN-D4 against ωB97M-V": {"on_each_member's_sign": {"agree": 3, "disagree": 0}, "on_each_pair's_order": {"agree": 3, "disagree": 0}, "mean_difference": -0.0533, "mean_absolute_difference_as_percent_of_the_mean_size": 13.2, "mean_absolute_difference_in_changes_between_members_as_percent_of_their_mean_size": 13.6}, "B2GP-PLYP-D3(BJ) against ωB97M-V": {"on_each_member's_sign": {"agree": 3, "disagree": 0}, "on_each_pair's_order": {"agree": 3, "disagree": 0}, "mean_difference": -0.0167, "mean_absolute_difference_as_percent_of_the_mean_size": 3.9, "mean_absolute_difference_in_changes_between_members_as_percent_of_their_mean_size": 4.3}, "CCSD(T) against ωB97M-V": {"on_each_member's_sign": {"agree": 3, "disagree": 0}, "on_each_pair's_order": {"agree": 3, "disagree": 0}, "mean_difference": -0.00333, "mean_absolute_difference_as_percent_of_the_mean_size": 4.5, "mean_absolute_difference_in_changes_between_members_as_percent_of_their_mean_size": 5.0}}}]}